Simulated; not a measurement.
{"series": "N, at the vacancy that O160 leaves in a stack of amorphous HfO₂ on monolayer MoS₂, and in stacks of the same bonding, by the sheet's metal", "what_changes": "the sheet's metal", "about": "These values are gathered from the members' own records, and the series may have further members that aren't given here. A pair of members is compared in the methods that have both. The methods disagree on it if two put it in opposite orders, each by more than any stated margin, and it's otherwise too close to tell if one is within that margin. Signs are counted likewise. A percentage is null where the mean size is within the margin. Agreement between methods doesn't show that they're right.", "quantities": [{"quantity": "the binding energy against the free atoms or radicals, in eV, with the Fermi level at mid-gap in the material that each member names", "methods_and_checks": [{"for": ["Mo: a vacancy of O, with monolayer MoS₂"], "about": "Plane-wave PAW DFT, with waves that fade out about a cutoff of 510 eV and end at 561, the one k-point (¼, ¼, ¼) and 0.01 eV of Gaussian smearing. The meta-GGA r²SCAN and the screened hybrid HSE06 each relaxed all the atoms, at a fixed lattice. In this stack r²SCAN has rVV10 and HSE06 has D3(BJ), and the others have no dispersion. In the model that corrects for periodic images, the sheet has its bulk crystal's permittivities over one layer's spacing, and a further 0.6 Å of vacuum, with smoothed edges, parts it from the insulator on each side. That width was fitted to the far atoms' potentials in 58 charged states of such stacks with glasses, and in five with h-BN. The learned potential PET-MAD proposed the forms. Each defect is in its lowest held charge, and a group such as OH is whole unless a note says otherwise. A layer's band edges are calculated apart, in the same functional on a k-mesh, and lined up by the potential at its inner atoms. They are the bulk material's, and lack a thin layer's confinement, though a monolayer's are those of the lone sheet. A crystal's have r²SCAN's shift from spin–orbit coupling, which nothing else has, and a glass's lie in the tails of its bands. Against 10 measured activation energies of H₂'s reaction with dangling bonds and of the H's loss, with zero-point terms, HSE06 was 0.35 eV off on average (16% of their size). That missed our marks, but beat predicting no change between like cases. The others' mean misses were: HISS 0.36 eV (17%), r²SCAN 0.39 eV (18%). At the Si and Ge of a channel, its barriers counted from H₂ in the gas were on average 0.33 eV too low (21%), and its energies to free an H atom 0.48 eV too high (18%). Some of the measured barriers count from H₂ dissolved in the oxide, which could move that first error by 0.1 eV (6%) either way. Those are all in Si, SiGe, SiC or SiO₂, and no other material's, passivant's or step's energy was checked. r²SCAN's anharmonic X–H stretches were on average 2.6% from 12 measured ones, some of them on free surfaces. That failed our check, as it did no better between like cases than predicting no change. Against 10 measured levels of dangling bonds at Si and SiC under SiO₂, HSE06 was 0.58 eV off on average (28% of the gap). That failed our check, as it did no better between like cases than predicting no change. On Si its +1/0 levels were on average 0.31 eV too low (28%), and its 0/−1 levels 0.13 eV too high (12%). On SiC those of a C adatom over a second-layer C, which may not be the measured centre, were 2.01 eV too high (62%). Against 46 measured levels of main-group defects in bulk crystals, placed in the middle of such stacks' channels, HSE06 gave a value for 43, and was 0.13 eV off on average (7% of the gap). That missed our marks, but beat predicting no change between like cases. Against 24 measured levels of transition metals placed likewise, HSE06 was 0.18 eV off on average (13% of the gap). That passed our check. Against 9 measured levels in insulators, which are less surely assigned, HSE06 gave a value for 7, and was 0.54 eV off on average (8% of the insulator's calculated gap), mostly too low. That missed our marks, but beat predicting no change between like cases. Against 36 measured valence offsets at insulators, HSE06 was 0.73 eV off on average (36% of their size), mostly too low. That missed our marks, but beat predicting no change between like cases. HSE06's isotropic hyperfine couplings were a median of 22% from 9 measured ones. That missed our marks, but beat predicting no change between like cases."}, {"for": ["W: a vacancy of O, with monolayer WS₂"], "about": "Plane-wave PAW DFT, with waves that fade out about a cutoff of 510 eV and end at 561, the one k-point (¼, ¼, ¼) and 0.01 eV of Gaussian smearing. The meta-GGA r²SCAN and the screened hybrid HSE06 each relaxed all the atoms, at a fixed lattice. In this stack r²SCAN has rVV10 and HSE06 has D3(BJ), and the others have no dispersion. In the model that corrects for periodic images, the sheet has its bulk crystal's permittivities over one layer's spacing, and a further 0.6 Å of vacuum, with smoothed edges, parts it from the insulator on each side. That width was fitted to the far atoms' potentials in 58 charged states of such stacks with glasses, and in five with h-BN. The learned potential PET-MAD proposed the forms. Each defect is in its lowest held charge, and a group such as OH is whole unless a note says otherwise. A layer's band edges are calculated apart, in the same functional on a k-mesh, and lined up by the potential at its inner atoms. They are the bulk material's, and lack a thin layer's confinement, though a monolayer's are those of the lone sheet. A crystal's have r²SCAN's shift from spin–orbit coupling, which nothing else has, and a glass's lie in the tails of its bands. Against 10 measured activation energies of H₂'s reaction with dangling bonds and of the H's loss, with zero-point terms, HSE06 was 0.35 eV off on average (16% of their size). That missed our marks, but beat predicting no change between like cases. The others' mean misses were: HISS 0.36 eV (17%), r²SCAN 0.39 eV (18%). At the Si and Ge of a channel, its barriers counted from H₂ in the gas were on average 0.33 eV too low (21%), and its energies to free an H atom 0.48 eV too high (18%). Some of the measured barriers count from H₂ dissolved in the oxide, which could move that first error by 0.1 eV (6%) either way. Those are all in Si, SiGe, SiC or SiO₂, and no other material's, passivant's or step's energy was checked. r²SCAN's anharmonic X–H stretches were on average 2.6% from 12 measured ones, some of them on free surfaces. That failed our check, as it did no better between like cases than predicting no change. Against 10 measured levels of dangling bonds at Si and SiC under SiO₂, HSE06 was 0.58 eV off on average (28% of the gap). That failed our check, as it did no better between like cases than predicting no change. On Si its +1/0 levels were on average 0.31 eV too low (28%), and its 0/−1 levels 0.13 eV too high (12%). On SiC those of a C adatom over a second-layer C, which may not be the measured centre, were 2.01 eV too high (62%). Against 46 measured levels of main-group defects in bulk crystals, placed in the middle of such stacks' channels, HSE06 gave a value for 43, and was 0.13 eV off on average (7% of the gap). That missed our marks, but beat predicting no change between like cases. Against 24 measured levels of transition metals placed likewise, HSE06 was 0.18 eV off on average (13% of the gap). That passed our check. Against 9 measured levels in insulators, which are less surely assigned, HSE06 gave a value for 7, and was 0.54 eV off on average (8% of the insulator's calculated gap), mostly too low. That missed our marks, but beat predicting no change between like cases. Against 36 measured valence offsets at insulators, HSE06 was 0.73 eV off on average (36% of their size), mostly too low. That missed our marks, but beat predicting no change between like cases. HSE06's isotropic hyperfine couplings were a median of 22% from 9 measured ones. That missed our marks, but beat predicting no change between like cases."}], "members": [{"member": "Mo: a vacancy of O, with monolayer MoS₂", "note": "At mid-gap HSE06 has the charge +2 when bare, and +1 with the passivant. In HSE06's charge +5, +4 and +3 the passivated vacancy has moved or spread, by the test that the bare one has. Such a charge's energies and levels include that rearrangement. Bare: In HSE06's charge +2 every held start rebonded, so that the defect left the site at which it was made, or spread into the glass. A level to a charge that stayed includes that rearrangement, which needn't be undone when the carrier returns. Bare: In HSE06's charge 0 a neighbouring S has moved into the vacant site and left its own, which makes another defect. So a level between such a charge and another joins two different defects. Bare: In HSE06's charge 0 the whole sheet has slid along the film, as only so small a cell allows. That is in its energy. With the passivant: In HSE06 these atoms have left their sites in the clean stack, by up to 2.3 Å: in charge +5, +4 and +2, N199 and O95; in charge +3, N199. The energies and levels of such a charge include that rearrangement. With the passivant: In HSE06's charge +5 the stack has rebonded well beyond the defect, and an atom over 5 Å away has moved by over 1 Å. Its energy and levels include that rearrangement. With the passivant: r²SCAN has charge 0 lowest in part or all of the gap, and no HSE06 run of it stayed at the defect. So the other functionals' lowest held charges may not be the stable ones. ", "HSE06": 2.33, "HISS": 1.69, "r²SCAN": 2.59}, {"member": "W: a vacancy of O, with monolayer WS₂", "note": "At mid-gap HSE06 has the charge +2 when bare, and +1 with the passivant. In HSE06's charge +5, +4, +3 and +2 the passivated vacancy has moved or spread, by the test that the bare one has. Such a charge's energies and levels include that rearrangement. Bare: In HSE06's charge +2 every held start rebonded, so that the defect left the site at which it was made, or spread into the glass. A level to a charge that stayed includes that rearrangement, which needn't be undone when the carrier returns. With the passivant: In HSE06 these atoms have left their sites in the clean stack, by up to 2.3 Å: in charge +5 and +4, N199 and O95; in charge +3, N199. The energies and levels of such a charge include that rearrangement. With the passivant: In charge +2 the atoms ended in different forms in HSE06 and r²SCAN, so part of their difference is one of structure. With the passivant: In HSE06's charge +5 the stack has rebonded well beyond the defect, and an atom over 5 Å away has moved by over 1 Å. Its energy and levels include that rearrangement. ", "HSE06": 2.51, "HISS": 1.9, "r²SCAN": 2.71}], "agreement": {"margin": 0.05, "all methods": {"on_each_member's_sign": {"agree": 2, "disagree": 0}, "on_each_pair's_order": {"agree": 1, "disagree": 0}}, "HISS against HSE06": {"on_each_member's_sign": {"agree": 2, "disagree": 0}, "on_each_pair's_order": {"agree": 1, "disagree": 0}, "mean_difference": -0.625, "mean_absolute_difference_as_percent_of_the_mean_size": 25.8, "mean_absolute_difference_in_changes_between_members_as_percent_of_their_mean_size": 16.7}, "r²SCAN against HSE06": {"on_each_member's_sign": {"agree": 2, "disagree": 0}, "on_each_pair's_order": {"agree": 1, "disagree": 0}, "mean_difference": 0.23, "mean_absolute_difference_as_percent_of_the_mean_size": 9.5, "mean_absolute_difference_in_changes_between_members_as_percent_of_their_mean_size": 33.3}}}, {"quantity": "the energy that passivation takes up, in eV, with atoms exchanged with their elements and the Fermi level at mid-gap in the material that each member names", "methods_and_checks": [{"for": ["Mo: a vacancy of O, with monolayer MoS₂"], "about": "Plane-wave PAW DFT, with waves that fade out about a cutoff of 510 eV and end at 561, the one k-point (¼, ¼, ¼) and 0.01 eV of Gaussian smearing. The meta-GGA r²SCAN and the screened hybrid HSE06 each relaxed all the atoms, at a fixed lattice. In this stack r²SCAN has rVV10 and HSE06 has D3(BJ), and the others have no dispersion. In the model that corrects for periodic images, the sheet has its bulk crystal's permittivities over one layer's spacing, and a further 0.6 Å of vacuum, with smoothed edges, parts it from the insulator on each side. That width was fitted to the far atoms' potentials in 58 charged states of such stacks with glasses, and in five with h-BN. The learned potential PET-MAD proposed the forms. Each defect is in its lowest held charge, and a group such as OH is whole unless a note says otherwise. A layer's band edges are calculated apart, in the same functional on a k-mesh, and lined up by the potential at its inner atoms. They are the bulk material's, and lack a thin layer's confinement, though a monolayer's are those of the lone sheet. A crystal's have r²SCAN's shift from spin–orbit coupling, which nothing else has, and a glass's lie in the tails of its bands. Against 10 measured activation energies of H₂'s reaction with dangling bonds and of the H's loss, with zero-point terms, HSE06 was 0.35 eV off on average (16% of their size). That missed our marks, but beat predicting no change between like cases. The others' mean misses were: HISS 0.36 eV (17%), r²SCAN 0.39 eV (18%). At the Si and Ge of a channel, its barriers counted from H₂ in the gas were on average 0.33 eV too low (21%), and its energies to free an H atom 0.48 eV too high (18%). Some of the measured barriers count from H₂ dissolved in the oxide, which could move that first error by 0.1 eV (6%) either way. Those are all in Si, SiGe, SiC or SiO₂, and no other material's, passivant's or step's energy was checked. r²SCAN's anharmonic X–H stretches were on average 2.6% from 12 measured ones, some of them on free surfaces. That failed our check, as it did no better between like cases than predicting no change. Against 10 measured levels of dangling bonds at Si and SiC under SiO₂, HSE06 was 0.58 eV off on average (28% of the gap). That failed our check, as it did no better between like cases than predicting no change. On Si its +1/0 levels were on average 0.31 eV too low (28%), and its 0/−1 levels 0.13 eV too high (12%). On SiC those of a C adatom over a second-layer C, which may not be the measured centre, were 2.01 eV too high (62%). Against 46 measured levels of main-group defects in bulk crystals, placed in the middle of such stacks' channels, HSE06 gave a value for 43, and was 0.13 eV off on average (7% of the gap). That missed our marks, but beat predicting no change between like cases. Against 24 measured levels of transition metals placed likewise, HSE06 was 0.18 eV off on average (13% of the gap). That passed our check. Against 9 measured levels in insulators, which are less surely assigned, HSE06 gave a value for 7, and was 0.54 eV off on average (8% of the insulator's calculated gap), mostly too low. That missed our marks, but beat predicting no change between like cases. Against 36 measured valence offsets at insulators, HSE06 was 0.73 eV off on average (36% of their size), mostly too low. That missed our marks, but beat predicting no change between like cases. HSE06's isotropic hyperfine couplings were a median of 22% from 9 measured ones. That missed our marks, but beat predicting no change between like cases."}, {"for": ["W: a vacancy of O, with monolayer WS₂"], "about": "Plane-wave PAW DFT, with waves that fade out about a cutoff of 510 eV and end at 561, the one k-point (¼, ¼, ¼) and 0.01 eV of Gaussian smearing. The meta-GGA r²SCAN and the screened hybrid HSE06 each relaxed all the atoms, at a fixed lattice. In this stack r²SCAN has rVV10 and HSE06 has D3(BJ), and the others have no dispersion. In the model that corrects for periodic images, the sheet has its bulk crystal's permittivities over one layer's spacing, and a further 0.6 Å of vacuum, with smoothed edges, parts it from the insulator on each side. That width was fitted to the far atoms' potentials in 58 charged states of such stacks with glasses, and in five with h-BN. The learned potential PET-MAD proposed the forms. Each defect is in its lowest held charge, and a group such as OH is whole unless a note says otherwise. A layer's band edges are calculated apart, in the same functional on a k-mesh, and lined up by the potential at its inner atoms. They are the bulk material's, and lack a thin layer's confinement, though a monolayer's are those of the lone sheet. A crystal's have r²SCAN's shift from spin–orbit coupling, which nothing else has, and a glass's lie in the tails of its bands. Against 10 measured activation energies of H₂'s reaction with dangling bonds and of the H's loss, with zero-point terms, HSE06 was 0.35 eV off on average (16% of their size). That missed our marks, but beat predicting no change between like cases. The others' mean misses were: HISS 0.36 eV (17%), r²SCAN 0.39 eV (18%). At the Si and Ge of a channel, its barriers counted from H₂ in the gas were on average 0.33 eV too low (21%), and its energies to free an H atom 0.48 eV too high (18%). Some of the measured barriers count from H₂ dissolved in the oxide, which could move that first error by 0.1 eV (6%) either way. Those are all in Si, SiGe, SiC or SiO₂, and no other material's, passivant's or step's energy was checked. r²SCAN's anharmonic X–H stretches were on average 2.6% from 12 measured ones, some of them on free surfaces. That failed our check, as it did no better between like cases than predicting no change. Against 10 measured levels of dangling bonds at Si and SiC under SiO₂, HSE06 was 0.58 eV off on average (28% of the gap). That failed our check, as it did no better between like cases than predicting no change. On Si its +1/0 levels were on average 0.31 eV too low (28%), and its 0/−1 levels 0.13 eV too high (12%). On SiC those of a C adatom over a second-layer C, which may not be the measured centre, were 2.01 eV too high (62%). Against 46 measured levels of main-group defects in bulk crystals, placed in the middle of such stacks' channels, HSE06 gave a value for 43, and was 0.13 eV off on average (7% of the gap). That missed our marks, but beat predicting no change between like cases. Against 24 measured levels of transition metals placed likewise, HSE06 was 0.18 eV off on average (13% of the gap). That passed our check. Against 9 measured levels in insulators, which are less surely assigned, HSE06 gave a value for 7, and was 0.54 eV off on average (8% of the insulator's calculated gap), mostly too low. That missed our marks, but beat predicting no change between like cases. Against 36 measured valence offsets at insulators, HSE06 was 0.73 eV off on average (36% of their size), mostly too low. That missed our marks, but beat predicting no change between like cases. HSE06's isotropic hyperfine couplings were a median of 22% from 9 measured ones. That missed our marks, but beat predicting no change between like cases."}], "members": [{"member": "Mo: a vacancy of O, with monolayer MoS₂", "note": "At mid-gap HSE06 has the charge +2 when bare, and +1 with the passivant. In HSE06's charge +5, +4 and +3 the passivated vacancy has moved or spread, by the test that the bare one has. Such a charge's energies and levels include that rearrangement. Bare: In HSE06's charge +2 every held start rebonded, so that the defect left the site at which it was made, or spread into the glass. A level to a charge that stayed includes that rearrangement, which needn't be undone when the carrier returns. Bare: In HSE06's charge 0 a neighbouring S has moved into the vacant site and left its own, which makes another defect. So a level between such a charge and another joins two different defects. Bare: In HSE06's charge 0 the whole sheet has slid along the film, as only so small a cell allows. That is in its energy. With the passivant: In HSE06 these atoms have left their sites in the clean stack, by up to 2.3 Å: in charge +5, +4 and +2, N199 and O95; in charge +3, N199. The energies and levels of such a charge include that rearrangement. With the passivant: In HSE06's charge +5 the stack has rebonded well beyond the defect, and an atom over 5 Å away has moved by over 1 Å. Its energy and levels include that rearrangement. With the passivant: r²SCAN has charge 0 lowest in part or all of the gap, and no HSE06 run of it stayed at the defect. So the other functionals' lowest held charges may not be the stable ones. ", "HSE06": 2.57, "HISS": 3.0, "r²SCAN": 2.21}, {"member": "W: a vacancy of O, with monolayer WS₂", "note": "At mid-gap HSE06 has the charge +2 when bare, and +1 with the passivant. In HSE06's charge +5, +4, +3 and +2 the passivated vacancy has moved or spread, by the test that the bare one has. Such a charge's energies and levels include that rearrangement. Bare: In HSE06's charge +2 every held start rebonded, so that the defect left the site at which it was made, or spread into the glass. A level to a charge that stayed includes that rearrangement, which needn't be undone when the carrier returns. With the passivant: In HSE06 these atoms have left their sites in the clean stack, by up to 2.3 Å: in charge +5 and +4, N199 and O95; in charge +3, N199. The energies and levels of such a charge include that rearrangement. With the passivant: In charge +2 the atoms ended in different forms in HSE06 and r²SCAN, so part of their difference is one of structure. With the passivant: In HSE06's charge +5 the stack has rebonded well beyond the defect, and an atom over 5 Å away has moved by over 1 Å. Its energy and levels include that rearrangement. ", "HSE06": 2.4, "HISS": 2.79, "r²SCAN": 2.09}], "agreement": {"margin": 0.05, "all methods": {"on_each_member's_sign": {"agree": 2, "disagree": 0}, "on_each_pair's_order": {"agree": 1, "disagree": 0}}, "HISS against HSE06": {"on_each_member's_sign": {"agree": 2, "disagree": 0}, "on_each_pair's_order": {"agree": 1, "disagree": 0}, "mean_difference": 0.41, "mean_absolute_difference_as_percent_of_the_mean_size": 16.5, "mean_absolute_difference_in_changes_between_members_as_percent_of_their_mean_size": 23.5}, "r²SCAN against HSE06": {"on_each_member's_sign": {"agree": 2, "disagree": 0}, "on_each_pair's_order": {"agree": 1, "disagree": 0}, "mean_difference": -0.335, "mean_absolute_difference_as_percent_of_the_mean_size": 13.5, "mean_absolute_difference_in_changes_between_members_as_percent_of_their_mean_size": 29.4}}}, {"quantity": "the level +5/+4 with the passivant, in eV over the valence edge of the material that each member names", "methods_and_checks": [{"for": ["Mo: a vacancy of O, with monolayer MoS₂"], "about": "Plane-wave PAW DFT, with waves that fade out about a cutoff of 510 eV and end at 561, the one k-point (¼, ¼, ¼) and 0.01 eV of Gaussian smearing. The meta-GGA r²SCAN and the screened hybrid HSE06 each relaxed all the atoms, at a fixed lattice. In this stack r²SCAN has rVV10 and HSE06 has D3(BJ), and the others have no dispersion. In the model that corrects for periodic images, the sheet has its bulk crystal's permittivities over one layer's spacing, and a further 0.6 Å of vacuum, with smoothed edges, parts it from the insulator on each side. That width was fitted to the far atoms' potentials in 58 charged states of such stacks with glasses, and in five with h-BN. The learned potential PET-MAD proposed the forms. Each defect is in its lowest held charge, and a group such as OH is whole unless a note says otherwise. A layer's band edges are calculated apart, in the same functional on a k-mesh, and lined up by the potential at its inner atoms. They are the bulk material's, and lack a thin layer's confinement, though a monolayer's are those of the lone sheet. A crystal's have r²SCAN's shift from spin–orbit coupling, which nothing else has, and a glass's lie in the tails of its bands. Against 10 measured activation energies of H₂'s reaction with dangling bonds and of the H's loss, with zero-point terms, HSE06 was 0.35 eV off on average (16% of their size). That missed our marks, but beat predicting no change between like cases. The others' mean misses were: HISS 0.36 eV (17%), r²SCAN 0.39 eV (18%). At the Si and Ge of a channel, its barriers counted from H₂ in the gas were on average 0.33 eV too low (21%), and its energies to free an H atom 0.48 eV too high (18%). Some of the measured barriers count from H₂ dissolved in the oxide, which could move that first error by 0.1 eV (6%) either way. Those are all in Si, SiGe, SiC or SiO₂, and no other material's, passivant's or step's energy was checked. r²SCAN's anharmonic X–H stretches were on average 2.6% from 12 measured ones, some of them on free surfaces. That failed our check, as it did no better between like cases than predicting no change. Against 10 measured levels of dangling bonds at Si and SiC under SiO₂, HSE06 was 0.58 eV off on average (28% of the gap). That failed our check, as it did no better between like cases than predicting no change. On Si its +1/0 levels were on average 0.31 eV too low (28%), and its 0/−1 levels 0.13 eV too high (12%). On SiC those of a C adatom over a second-layer C, which may not be the measured centre, were 2.01 eV too high (62%). Against 46 measured levels of main-group defects in bulk crystals, placed in the middle of such stacks' channels, HSE06 gave a value for 43, and was 0.13 eV off on average (7% of the gap). That missed our marks, but beat predicting no change between like cases. Against 24 measured levels of transition metals placed likewise, HSE06 was 0.18 eV off on average (13% of the gap). That passed our check. Against 9 measured levels in insulators, which are less surely assigned, HSE06 gave a value for 7, and was 0.54 eV off on average (8% of the insulator's calculated gap), mostly too low. That missed our marks, but beat predicting no change between like cases. Against 36 measured valence offsets at insulators, HSE06 was 0.73 eV off on average (36% of their size), mostly too low. That missed our marks, but beat predicting no change between like cases. HSE06's isotropic hyperfine couplings were a median of 22% from 9 measured ones. That missed our marks, but beat predicting no change between like cases."}, {"for": ["W: a vacancy of O, with monolayer WS₂"], "about": "Plane-wave PAW DFT, with waves that fade out about a cutoff of 510 eV and end at 561, the one k-point (¼, ¼, ¼) and 0.01 eV of Gaussian smearing. The meta-GGA r²SCAN and the screened hybrid HSE06 each relaxed all the atoms, at a fixed lattice. In this stack r²SCAN has rVV10 and HSE06 has D3(BJ), and the others have no dispersion. In the model that corrects for periodic images, the sheet has its bulk crystal's permittivities over one layer's spacing, and a further 0.6 Å of vacuum, with smoothed edges, parts it from the insulator on each side. That width was fitted to the far atoms' potentials in 58 charged states of such stacks with glasses, and in five with h-BN. The learned potential PET-MAD proposed the forms. Each defect is in its lowest held charge, and a group such as OH is whole unless a note says otherwise. A layer's band edges are calculated apart, in the same functional on a k-mesh, and lined up by the potential at its inner atoms. They are the bulk material's, and lack a thin layer's confinement, though a monolayer's are those of the lone sheet. A crystal's have r²SCAN's shift from spin–orbit coupling, which nothing else has, and a glass's lie in the tails of its bands. Against 10 measured activation energies of H₂'s reaction with dangling bonds and of the H's loss, with zero-point terms, HSE06 was 0.35 eV off on average (16% of their size). That missed our marks, but beat predicting no change between like cases. The others' mean misses were: HISS 0.36 eV (17%), r²SCAN 0.39 eV (18%). At the Si and Ge of a channel, its barriers counted from H₂ in the gas were on average 0.33 eV too low (21%), and its energies to free an H atom 0.48 eV too high (18%). Some of the measured barriers count from H₂ dissolved in the oxide, which could move that first error by 0.1 eV (6%) either way. Those are all in Si, SiGe, SiC or SiO₂, and no other material's, passivant's or step's energy was checked. r²SCAN's anharmonic X–H stretches were on average 2.6% from 12 measured ones, some of them on free surfaces. That failed our check, as it did no better between like cases than predicting no change. Against 10 measured levels of dangling bonds at Si and SiC under SiO₂, HSE06 was 0.58 eV off on average (28% of the gap). That failed our check, as it did no better between like cases than predicting no change. On Si its +1/0 levels were on average 0.31 eV too low (28%), and its 0/−1 levels 0.13 eV too high (12%). On SiC those of a C adatom over a second-layer C, which may not be the measured centre, were 2.01 eV too high (62%). Against 46 measured levels of main-group defects in bulk crystals, placed in the middle of such stacks' channels, HSE06 gave a value for 43, and was 0.13 eV off on average (7% of the gap). That missed our marks, but beat predicting no change between like cases. Against 24 measured levels of transition metals placed likewise, HSE06 was 0.18 eV off on average (13% of the gap). That passed our check. Against 9 measured levels in insulators, which are less surely assigned, HSE06 gave a value for 7, and was 0.54 eV off on average (8% of the insulator's calculated gap), mostly too low. That missed our marks, but beat predicting no change between like cases. Against 36 measured valence offsets at insulators, HSE06 was 0.73 eV off on average (36% of their size), mostly too low. That missed our marks, but beat predicting no change between like cases. HSE06's isotropic hyperfine couplings were a median of 22% from 9 measured ones. That missed our marks, but beat predicting no change between like cases."}], "members": [{"member": "Mo: a vacancy of O, with monolayer MoS₂", "note": "In HSE06 these two charges are never the lowest together. In HSE06's charge +5, +4 and +3 the passivated vacancy has moved or spread, by the test that the bare one has. Such a charge's energies and levels include that rearrangement. Bare: In HSE06's charge +2 every held start rebonded, so that the defect left the site at which it was made, or spread into the glass. A level to a charge that stayed includes that rearrangement, which needn't be undone when the carrier returns. Bare: In HSE06's charge 0 a neighbouring S has moved into the vacant site and left its own, which makes another defect. So a level between such a charge and another joins two different defects. Bare: In HSE06's charge 0 the whole sheet has slid along the film, as only so small a cell allows. That is in its energy. With the passivant: In HSE06 these atoms have left their sites in the clean stack, by up to 2.3 Å: in charge +5, +4 and +2, N199 and O95; in charge +3, N199. The energies and levels of such a charge include that rearrangement. With the passivant: In HSE06's charge +5 the stack has rebonded well beyond the defect, and an atom over 5 Å away has moved by over 1 Å. Its energy and levels include that rearrangement. With the passivant: r²SCAN has charge 0 lowest in part or all of the gap, and no HSE06 run of it stayed at the defect. So the other functionals' lowest held charges may not be the stable ones. "}, {"member": "W: a vacancy of O, with monolayer WS₂", "note": "In HSE06 these two charges are never the lowest together. In HSE06's charge +5, +4, +3 and +2 the passivated vacancy has moved or spread, by the test that the bare one has. Such a charge's energies and levels include that rearrangement. Bare: In HSE06's charge +2 every held start rebonded, so that the defect left the site at which it was made, or spread into the glass. A level to a charge that stayed includes that rearrangement, which needn't be undone when the carrier returns. With the passivant: In HSE06 these atoms have left their sites in the clean stack, by up to 2.3 Å: in charge +5 and +4, N199 and O95; in charge +3, N199. The energies and levels of such a charge include that rearrangement. With the passivant: In charge +2 the atoms ended in different forms in HSE06 and r²SCAN, so part of their difference is one of structure. With the passivant: In HSE06's charge +5 the stack has rebonded well beyond the defect, and an atom over 5 Å away has moved by over 1 Å. Its energy and levels include that rearrangement. ", "HISS": 0.6}]}, {"quantity": "the level +5/+1 with the passivant, in eV over the valence edge of the material that each member names", "methods_and_checks": [{"for": ["Mo: a vacancy of O, with monolayer MoS₂"], "about": "Plane-wave PAW DFT, with waves that fade out about a cutoff of 510 eV and end at 561, the one k-point (¼, ¼, ¼) and 0.01 eV of Gaussian smearing. The meta-GGA r²SCAN and the screened hybrid HSE06 each relaxed all the atoms, at a fixed lattice. In this stack r²SCAN has rVV10 and HSE06 has D3(BJ), and the others have no dispersion. In the model that corrects for periodic images, the sheet has its bulk crystal's permittivities over one layer's spacing, and a further 0.6 Å of vacuum, with smoothed edges, parts it from the insulator on each side. That width was fitted to the far atoms' potentials in 58 charged states of such stacks with glasses, and in five with h-BN. The learned potential PET-MAD proposed the forms. Each defect is in its lowest held charge, and a group such as OH is whole unless a note says otherwise. A layer's band edges are calculated apart, in the same functional on a k-mesh, and lined up by the potential at its inner atoms. They are the bulk material's, and lack a thin layer's confinement, though a monolayer's are those of the lone sheet. A crystal's have r²SCAN's shift from spin–orbit coupling, which nothing else has, and a glass's lie in the tails of its bands. Against 10 measured activation energies of H₂'s reaction with dangling bonds and of the H's loss, with zero-point terms, HSE06 was 0.35 eV off on average (16% of their size). That missed our marks, but beat predicting no change between like cases. The others' mean misses were: HISS 0.36 eV (17%), r²SCAN 0.39 eV (18%). At the Si and Ge of a channel, its barriers counted from H₂ in the gas were on average 0.33 eV too low (21%), and its energies to free an H atom 0.48 eV too high (18%). Some of the measured barriers count from H₂ dissolved in the oxide, which could move that first error by 0.1 eV (6%) either way. Those are all in Si, SiGe, SiC or SiO₂, and no other material's, passivant's or step's energy was checked. r²SCAN's anharmonic X–H stretches were on average 2.6% from 12 measured ones, some of them on free surfaces. That failed our check, as it did no better between like cases than predicting no change. Against 10 measured levels of dangling bonds at Si and SiC under SiO₂, HSE06 was 0.58 eV off on average (28% of the gap). That failed our check, as it did no better between like cases than predicting no change. On Si its +1/0 levels were on average 0.31 eV too low (28%), and its 0/−1 levels 0.13 eV too high (12%). On SiC those of a C adatom over a second-layer C, which may not be the measured centre, were 2.01 eV too high (62%). Against 46 measured levels of main-group defects in bulk crystals, placed in the middle of such stacks' channels, HSE06 gave a value for 43, and was 0.13 eV off on average (7% of the gap). That missed our marks, but beat predicting no change between like cases. Against 24 measured levels of transition metals placed likewise, HSE06 was 0.18 eV off on average (13% of the gap). That passed our check. Against 9 measured levels in insulators, which are less surely assigned, HSE06 gave a value for 7, and was 0.54 eV off on average (8% of the insulator's calculated gap), mostly too low. That missed our marks, but beat predicting no change between like cases. Against 36 measured valence offsets at insulators, HSE06 was 0.73 eV off on average (36% of their size), mostly too low. That missed our marks, but beat predicting no change between like cases. HSE06's isotropic hyperfine couplings were a median of 22% from 9 measured ones. That missed our marks, but beat predicting no change between like cases."}, {"for": ["W: a vacancy of O, with monolayer WS₂"], "about": "Plane-wave PAW DFT, with waves that fade out about a cutoff of 510 eV and end at 561, the one k-point (¼, ¼, ¼) and 0.01 eV of Gaussian smearing. The meta-GGA r²SCAN and the screened hybrid HSE06 each relaxed all the atoms, at a fixed lattice. In this stack r²SCAN has rVV10 and HSE06 has D3(BJ), and the others have no dispersion. In the model that corrects for periodic images, the sheet has its bulk crystal's permittivities over one layer's spacing, and a further 0.6 Å of vacuum, with smoothed edges, parts it from the insulator on each side. That width was fitted to the far atoms' potentials in 58 charged states of such stacks with glasses, and in five with h-BN. The learned potential PET-MAD proposed the forms. Each defect is in its lowest held charge, and a group such as OH is whole unless a note says otherwise. A layer's band edges are calculated apart, in the same functional on a k-mesh, and lined up by the potential at its inner atoms. They are the bulk material's, and lack a thin layer's confinement, though a monolayer's are those of the lone sheet. A crystal's have r²SCAN's shift from spin–orbit coupling, which nothing else has, and a glass's lie in the tails of its bands. Against 10 measured activation energies of H₂'s reaction with dangling bonds and of the H's loss, with zero-point terms, HSE06 was 0.35 eV off on average (16% of their size). That missed our marks, but beat predicting no change between like cases. The others' mean misses were: HISS 0.36 eV (17%), r²SCAN 0.39 eV (18%). At the Si and Ge of a channel, its barriers counted from H₂ in the gas were on average 0.33 eV too low (21%), and its energies to free an H atom 0.48 eV too high (18%). Some of the measured barriers count from H₂ dissolved in the oxide, which could move that first error by 0.1 eV (6%) either way. Those are all in Si, SiGe, SiC or SiO₂, and no other material's, passivant's or step's energy was checked. r²SCAN's anharmonic X–H stretches were on average 2.6% from 12 measured ones, some of them on free surfaces. That failed our check, as it did no better between like cases than predicting no change. Against 10 measured levels of dangling bonds at Si and SiC under SiO₂, HSE06 was 0.58 eV off on average (28% of the gap). That failed our check, as it did no better between like cases than predicting no change. On Si its +1/0 levels were on average 0.31 eV too low (28%), and its 0/−1 levels 0.13 eV too high (12%). On SiC those of a C adatom over a second-layer C, which may not be the measured centre, were 2.01 eV too high (62%). Against 46 measured levels of main-group defects in bulk crystals, placed in the middle of such stacks' channels, HSE06 gave a value for 43, and was 0.13 eV off on average (7% of the gap). That missed our marks, but beat predicting no change between like cases. Against 24 measured levels of transition metals placed likewise, HSE06 was 0.18 eV off on average (13% of the gap). That passed our check. Against 9 measured levels in insulators, which are less surely assigned, HSE06 gave a value for 7, and was 0.54 eV off on average (8% of the insulator's calculated gap), mostly too low. That missed our marks, but beat predicting no change between like cases. Against 36 measured valence offsets at insulators, HSE06 was 0.73 eV off on average (36% of their size), mostly too low. That missed our marks, but beat predicting no change between like cases. HSE06's isotropic hyperfine couplings were a median of 22% from 9 measured ones. That missed our marks, but beat predicting no change between like cases."}], "members": [{"member": "Mo: a vacancy of O, with monolayer MoS₂", "note": "In HSE06's charge +5, +4 and +3 the passivated vacancy has moved or spread, by the test that the bare one has. Such a charge's energies and levels include that rearrangement. Bare: In HSE06's charge +2 every held start rebonded, so that the defect left the site at which it was made, or spread into the glass. A level to a charge that stayed includes that rearrangement, which needn't be undone when the carrier returns. Bare: In HSE06's charge 0 a neighbouring S has moved into the vacant site and left its own, which makes another defect. So a level between such a charge and another joins two different defects. Bare: In HSE06's charge 0 the whole sheet has slid along the film, as only so small a cell allows. That is in its energy. With the passivant: In HSE06 these atoms have left their sites in the clean stack, by up to 2.3 Å: in charge +5, +4 and +2, N199 and O95; in charge +3, N199. The energies and levels of such a charge include that rearrangement. With the passivant: In HSE06's charge +5 the stack has rebonded well beyond the defect, and an atom over 5 Å away has moved by over 1 Å. Its energy and levels include that rearrangement. With the passivant: r²SCAN has charge 0 lowest in part or all of the gap, and no HSE06 run of it stayed at the defect. So the other functionals' lowest held charges may not be the stable ones. ", "HISS": 0.8, "r²SCAN": 0.3}, {"member": "W: a vacancy of O, with monolayer WS₂", "note": "In HSE06's charge +5, +4, +3 and +2 the passivated vacancy has moved or spread, by the test that the bare one has. Such a charge's energies and levels include that rearrangement. Bare: In HSE06's charge +2 every held start rebonded, so that the defect left the site at which it was made, or spread into the glass. A level to a charge that stayed includes that rearrangement, which needn't be undone when the carrier returns. With the passivant: In HSE06 these atoms have left their sites in the clean stack, by up to 2.3 Å: in charge +5 and +4, N199 and O95; in charge +3, N199. The energies and levels of such a charge include that rearrangement. With the passivant: In charge +2 the atoms ended in different forms in HSE06 and r²SCAN, so part of their difference is one of structure. With the passivant: In HSE06's charge +5 the stack has rebonded well beyond the defect, and an atom over 5 Å away has moved by over 1 Å. Its energy and levels include that rearrangement. ", "TASK": 0.08, "r²SCAN": 0.02}]}, {"quantity": "the level +4/+3 with the passivant, in eV over the valence edge of the material that each member names", "methods_and_checks": [{"for": ["Mo: a vacancy of O, with monolayer MoS₂"], "about": "Plane-wave PAW DFT, with waves that fade out about a cutoff of 510 eV and end at 561, the one k-point (¼, ¼, ¼) and 0.01 eV of Gaussian smearing. The meta-GGA r²SCAN and the screened hybrid HSE06 each relaxed all the atoms, at a fixed lattice. In this stack r²SCAN has rVV10 and HSE06 has D3(BJ), and the others have no dispersion. In the model that corrects for periodic images, the sheet has its bulk crystal's permittivities over one layer's spacing, and a further 0.6 Å of vacuum, with smoothed edges, parts it from the insulator on each side. That width was fitted to the far atoms' potentials in 58 charged states of such stacks with glasses, and in five with h-BN. The learned potential PET-MAD proposed the forms. Each defect is in its lowest held charge, and a group such as OH is whole unless a note says otherwise. A layer's band edges are calculated apart, in the same functional on a k-mesh, and lined up by the potential at its inner atoms. They are the bulk material's, and lack a thin layer's confinement, though a monolayer's are those of the lone sheet. A crystal's have r²SCAN's shift from spin–orbit coupling, which nothing else has, and a glass's lie in the tails of its bands. Against 10 measured activation energies of H₂'s reaction with dangling bonds and of the H's loss, with zero-point terms, HSE06 was 0.35 eV off on average (16% of their size). That missed our marks, but beat predicting no change between like cases. The others' mean misses were: HISS 0.36 eV (17%), r²SCAN 0.39 eV (18%). At the Si and Ge of a channel, its barriers counted from H₂ in the gas were on average 0.33 eV too low (21%), and its energies to free an H atom 0.48 eV too high (18%). Some of the measured barriers count from H₂ dissolved in the oxide, which could move that first error by 0.1 eV (6%) either way. Those are all in Si, SiGe, SiC or SiO₂, and no other material's, passivant's or step's energy was checked. r²SCAN's anharmonic X–H stretches were on average 2.6% from 12 measured ones, some of them on free surfaces. That failed our check, as it did no better between like cases than predicting no change. Against 10 measured levels of dangling bonds at Si and SiC under SiO₂, HSE06 was 0.58 eV off on average (28% of the gap). That failed our check, as it did no better between like cases than predicting no change. On Si its +1/0 levels were on average 0.31 eV too low (28%), and its 0/−1 levels 0.13 eV too high (12%). On SiC those of a C adatom over a second-layer C, which may not be the measured centre, were 2.01 eV too high (62%). Against 46 measured levels of main-group defects in bulk crystals, placed in the middle of such stacks' channels, HSE06 gave a value for 43, and was 0.13 eV off on average (7% of the gap). That missed our marks, but beat predicting no change between like cases. Against 24 measured levels of transition metals placed likewise, HSE06 was 0.18 eV off on average (13% of the gap). That passed our check. Against 9 measured levels in insulators, which are less surely assigned, HSE06 gave a value for 7, and was 0.54 eV off on average (8% of the insulator's calculated gap), mostly too low. That missed our marks, but beat predicting no change between like cases. Against 36 measured valence offsets at insulators, HSE06 was 0.73 eV off on average (36% of their size), mostly too low. That missed our marks, but beat predicting no change between like cases. HSE06's isotropic hyperfine couplings were a median of 22% from 9 measured ones. That missed our marks, but beat predicting no change between like cases."}, {"for": ["W: a vacancy of O, with monolayer WS₂"], "about": "Plane-wave PAW DFT, with waves that fade out about a cutoff of 510 eV and end at 561, the one k-point (¼, ¼, ¼) and 0.01 eV of Gaussian smearing. The meta-GGA r²SCAN and the screened hybrid HSE06 each relaxed all the atoms, at a fixed lattice. In this stack r²SCAN has rVV10 and HSE06 has D3(BJ), and the others have no dispersion. In the model that corrects for periodic images, the sheet has its bulk crystal's permittivities over one layer's spacing, and a further 0.6 Å of vacuum, with smoothed edges, parts it from the insulator on each side. That width was fitted to the far atoms' potentials in 58 charged states of such stacks with glasses, and in five with h-BN. The learned potential PET-MAD proposed the forms. Each defect is in its lowest held charge, and a group such as OH is whole unless a note says otherwise. A layer's band edges are calculated apart, in the same functional on a k-mesh, and lined up by the potential at its inner atoms. They are the bulk material's, and lack a thin layer's confinement, though a monolayer's are those of the lone sheet. A crystal's have r²SCAN's shift from spin–orbit coupling, which nothing else has, and a glass's lie in the tails of its bands. Against 10 measured activation energies of H₂'s reaction with dangling bonds and of the H's loss, with zero-point terms, HSE06 was 0.35 eV off on average (16% of their size). That missed our marks, but beat predicting no change between like cases. The others' mean misses were: HISS 0.36 eV (17%), r²SCAN 0.39 eV (18%). At the Si and Ge of a channel, its barriers counted from H₂ in the gas were on average 0.33 eV too low (21%), and its energies to free an H atom 0.48 eV too high (18%). Some of the measured barriers count from H₂ dissolved in the oxide, which could move that first error by 0.1 eV (6%) either way. Those are all in Si, SiGe, SiC or SiO₂, and no other material's, passivant's or step's energy was checked. r²SCAN's anharmonic X–H stretches were on average 2.6% from 12 measured ones, some of them on free surfaces. That failed our check, as it did no better between like cases than predicting no change. Against 10 measured levels of dangling bonds at Si and SiC under SiO₂, HSE06 was 0.58 eV off on average (28% of the gap). That failed our check, as it did no better between like cases than predicting no change. On Si its +1/0 levels were on average 0.31 eV too low (28%), and its 0/−1 levels 0.13 eV too high (12%). On SiC those of a C adatom over a second-layer C, which may not be the measured centre, were 2.01 eV too high (62%). Against 46 measured levels of main-group defects in bulk crystals, placed in the middle of such stacks' channels, HSE06 gave a value for 43, and was 0.13 eV off on average (7% of the gap). That missed our marks, but beat predicting no change between like cases. Against 24 measured levels of transition metals placed likewise, HSE06 was 0.18 eV off on average (13% of the gap). That passed our check. Against 9 measured levels in insulators, which are less surely assigned, HSE06 gave a value for 7, and was 0.54 eV off on average (8% of the insulator's calculated gap), mostly too low. That missed our marks, but beat predicting no change between like cases. Against 36 measured valence offsets at insulators, HSE06 was 0.73 eV off on average (36% of their size), mostly too low. That missed our marks, but beat predicting no change between like cases. HSE06's isotropic hyperfine couplings were a median of 22% from 9 measured ones. That missed our marks, but beat predicting no change between like cases."}], "members": [{"member": "Mo: a vacancy of O, with monolayer MoS₂", "note": "In HSE06 these two charges are never the lowest together. In HSE06's charge +5, +4 and +3 the passivated vacancy has moved or spread, by the test that the bare one has. Such a charge's energies and levels include that rearrangement. Bare: In HSE06's charge +2 every held start rebonded, so that the defect left the site at which it was made, or spread into the glass. A level to a charge that stayed includes that rearrangement, which needn't be undone when the carrier returns. Bare: In HSE06's charge 0 a neighbouring S has moved into the vacant site and left its own, which makes another defect. So a level between such a charge and another joins two different defects. Bare: In HSE06's charge 0 the whole sheet has slid along the film, as only so small a cell allows. That is in its energy. With the passivant: In HSE06 these atoms have left their sites in the clean stack, by up to 2.3 Å: in charge +5, +4 and +2, N199 and O95; in charge +3, N199. The energies and levels of such a charge include that rearrangement. With the passivant: In HSE06's charge +5 the stack has rebonded well beyond the defect, and an atom over 5 Å away has moved by over 1 Å. Its energy and levels include that rearrangement. With the passivant: r²SCAN has charge 0 lowest in part or all of the gap, and no HSE06 run of it stayed at the defect. So the other functionals' lowest held charges may not be the stable ones. ", "TASK": 0.04}, {"member": "W: a vacancy of O, with monolayer WS₂", "note": "In HSE06 these two charges are never the lowest together. In HSE06's charge +5, +4, +3 and +2 the passivated vacancy has moved or spread, by the test that the bare one has. Such a charge's energies and levels include that rearrangement. Bare: In HSE06's charge +2 every held start rebonded, so that the defect left the site at which it was made, or spread into the glass. A level to a charge that stayed includes that rearrangement, which needn't be undone when the carrier returns. With the passivant: In HSE06 these atoms have left their sites in the clean stack, by up to 2.3 Å: in charge +5 and +4, N199 and O95; in charge +3, N199. The energies and levels of such a charge include that rearrangement. With the passivant: In charge +2 the atoms ended in different forms in HSE06 and r²SCAN, so part of their difference is one of structure. With the passivant: In HSE06's charge +5 the stack has rebonded well beyond the defect, and an atom over 5 Å away has moved by over 1 Å. Its energy and levels include that rearrangement. "}]}, {"quantity": "the level +3/+2 with the passivant, in eV over the valence edge of the material that each member names", "methods_and_checks": [{"for": ["Mo: a vacancy of O, with monolayer MoS₂"], "about": "Plane-wave PAW DFT, with waves that fade out about a cutoff of 510 eV and end at 561, the one k-point (¼, ¼, ¼) and 0.01 eV of Gaussian smearing. The meta-GGA r²SCAN and the screened hybrid HSE06 each relaxed all the atoms, at a fixed lattice. In this stack r²SCAN has rVV10 and HSE06 has D3(BJ), and the others have no dispersion. In the model that corrects for periodic images, the sheet has its bulk crystal's permittivities over one layer's spacing, and a further 0.6 Å of vacuum, with smoothed edges, parts it from the insulator on each side. That width was fitted to the far atoms' potentials in 58 charged states of such stacks with glasses, and in five with h-BN. The learned potential PET-MAD proposed the forms. Each defect is in its lowest held charge, and a group such as OH is whole unless a note says otherwise. A layer's band edges are calculated apart, in the same functional on a k-mesh, and lined up by the potential at its inner atoms. They are the bulk material's, and lack a thin layer's confinement, though a monolayer's are those of the lone sheet. A crystal's have r²SCAN's shift from spin–orbit coupling, which nothing else has, and a glass's lie in the tails of its bands. Against 10 measured activation energies of H₂'s reaction with dangling bonds and of the H's loss, with zero-point terms, HSE06 was 0.35 eV off on average (16% of their size). That missed our marks, but beat predicting no change between like cases. The others' mean misses were: HISS 0.36 eV (17%), r²SCAN 0.39 eV (18%). At the Si and Ge of a channel, its barriers counted from H₂ in the gas were on average 0.33 eV too low (21%), and its energies to free an H atom 0.48 eV too high (18%). Some of the measured barriers count from H₂ dissolved in the oxide, which could move that first error by 0.1 eV (6%) either way. Those are all in Si, SiGe, SiC or SiO₂, and no other material's, passivant's or step's energy was checked. r²SCAN's anharmonic X–H stretches were on average 2.6% from 12 measured ones, some of them on free surfaces. That failed our check, as it did no better between like cases than predicting no change. Against 10 measured levels of dangling bonds at Si and SiC under SiO₂, HSE06 was 0.58 eV off on average (28% of the gap). That failed our check, as it did no better between like cases than predicting no change. On Si its +1/0 levels were on average 0.31 eV too low (28%), and its 0/−1 levels 0.13 eV too high (12%). On SiC those of a C adatom over a second-layer C, which may not be the measured centre, were 2.01 eV too high (62%). Against 46 measured levels of main-group defects in bulk crystals, placed in the middle of such stacks' channels, HSE06 gave a value for 43, and was 0.13 eV off on average (7% of the gap). That missed our marks, but beat predicting no change between like cases. Against 24 measured levels of transition metals placed likewise, HSE06 was 0.18 eV off on average (13% of the gap). That passed our check. Against 9 measured levels in insulators, which are less surely assigned, HSE06 gave a value for 7, and was 0.54 eV off on average (8% of the insulator's calculated gap), mostly too low. That missed our marks, but beat predicting no change between like cases. Against 36 measured valence offsets at insulators, HSE06 was 0.73 eV off on average (36% of their size), mostly too low. That missed our marks, but beat predicting no change between like cases. HSE06's isotropic hyperfine couplings were a median of 22% from 9 measured ones. That missed our marks, but beat predicting no change between like cases."}, {"for": ["W: a vacancy of O, with monolayer WS₂"], "about": "Plane-wave PAW DFT, with waves that fade out about a cutoff of 510 eV and end at 561, the one k-point (¼, ¼, ¼) and 0.01 eV of Gaussian smearing. The meta-GGA r²SCAN and the screened hybrid HSE06 each relaxed all the atoms, at a fixed lattice. In this stack r²SCAN has rVV10 and HSE06 has D3(BJ), and the others have no dispersion. In the model that corrects for periodic images, the sheet has its bulk crystal's permittivities over one layer's spacing, and a further 0.6 Å of vacuum, with smoothed edges, parts it from the insulator on each side. That width was fitted to the far atoms' potentials in 58 charged states of such stacks with glasses, and in five with h-BN. The learned potential PET-MAD proposed the forms. Each defect is in its lowest held charge, and a group such as OH is whole unless a note says otherwise. A layer's band edges are calculated apart, in the same functional on a k-mesh, and lined up by the potential at its inner atoms. They are the bulk material's, and lack a thin layer's confinement, though a monolayer's are those of the lone sheet. A crystal's have r²SCAN's shift from spin–orbit coupling, which nothing else has, and a glass's lie in the tails of its bands. Against 10 measured activation energies of H₂'s reaction with dangling bonds and of the H's loss, with zero-point terms, HSE06 was 0.35 eV off on average (16% of their size). That missed our marks, but beat predicting no change between like cases. The others' mean misses were: HISS 0.36 eV (17%), r²SCAN 0.39 eV (18%). At the Si and Ge of a channel, its barriers counted from H₂ in the gas were on average 0.33 eV too low (21%), and its energies to free an H atom 0.48 eV too high (18%). Some of the measured barriers count from H₂ dissolved in the oxide, which could move that first error by 0.1 eV (6%) either way. Those are all in Si, SiGe, SiC or SiO₂, and no other material's, passivant's or step's energy was checked. r²SCAN's anharmonic X–H stretches were on average 2.6% from 12 measured ones, some of them on free surfaces. That failed our check, as it did no better between like cases than predicting no change. Against 10 measured levels of dangling bonds at Si and SiC under SiO₂, HSE06 was 0.58 eV off on average (28% of the gap). That failed our check, as it did no better between like cases than predicting no change. On Si its +1/0 levels were on average 0.31 eV too low (28%), and its 0/−1 levels 0.13 eV too high (12%). On SiC those of a C adatom over a second-layer C, which may not be the measured centre, were 2.01 eV too high (62%). Against 46 measured levels of main-group defects in bulk crystals, placed in the middle of such stacks' channels, HSE06 gave a value for 43, and was 0.13 eV off on average (7% of the gap). That missed our marks, but beat predicting no change between like cases. Against 24 measured levels of transition metals placed likewise, HSE06 was 0.18 eV off on average (13% of the gap). That passed our check. Against 9 measured levels in insulators, which are less surely assigned, HSE06 gave a value for 7, and was 0.54 eV off on average (8% of the insulator's calculated gap), mostly too low. That missed our marks, but beat predicting no change between like cases. Against 36 measured valence offsets at insulators, HSE06 was 0.73 eV off on average (36% of their size), mostly too low. That missed our marks, but beat predicting no change between like cases. HSE06's isotropic hyperfine couplings were a median of 22% from 9 measured ones. That missed our marks, but beat predicting no change between like cases."}], "members": [{"member": "Mo: a vacancy of O, with monolayer MoS₂", "note": "In HSE06 these two charges are never the lowest together. In HSE06's charge +5, +4 and +3 the passivated vacancy has moved or spread, by the test that the bare one has. Such a charge's energies and levels include that rearrangement. Bare: In HSE06's charge +2 every held start rebonded, so that the defect left the site at which it was made, or spread into the glass. A level to a charge that stayed includes that rearrangement, which needn't be undone when the carrier returns. Bare: In HSE06's charge 0 a neighbouring S has moved into the vacant site and left its own, which makes another defect. So a level between such a charge and another joins two different defects. Bare: In HSE06's charge 0 the whole sheet has slid along the film, as only so small a cell allows. That is in its energy. With the passivant: In HSE06 these atoms have left their sites in the clean stack, by up to 2.3 Å: in charge +5, +4 and +2, N199 and O95; in charge +3, N199. The energies and levels of such a charge include that rearrangement. With the passivant: In HSE06's charge +5 the stack has rebonded well beyond the defect, and an atom over 5 Å away has moved by over 1 Å. Its energy and levels include that rearrangement. With the passivant: r²SCAN has charge 0 lowest in part or all of the gap, and no HSE06 run of it stayed at the defect. So the other functionals' lowest held charges may not be the stable ones. ", "HSE06": 0.82, "HISS": 0.93, "TASK": -0.05}, {"member": "W: a vacancy of O, with monolayer WS₂", "note": "In HSE06 these two charges are never the lowest together. In HSE06's charge +5, +4, +3 and +2 the passivated vacancy has moved or spread, by the test that the bare one has. Such a charge's energies and levels include that rearrangement. Bare: In HSE06's charge +2 every held start rebonded, so that the defect left the site at which it was made, or spread into the glass. A level to a charge that stayed includes that rearrangement, which needn't be undone when the carrier returns. With the passivant: In HSE06 these atoms have left their sites in the clean stack, by up to 2.3 Å: in charge +5 and +4, N199 and O95; in charge +3, N199. The energies and levels of such a charge include that rearrangement. With the passivant: In charge +2 the atoms ended in different forms in HSE06 and r²SCAN, so part of their difference is one of structure. With the passivant: In HSE06's charge +5 the stack has rebonded well beyond the defect, and an atom over 5 Å away has moved by over 1 Å. Its energy and levels include that rearrangement. ", "HISS": 0.41, "TASK": 0.07, "r²SCAN": -0.07}]}, {"quantity": "the level +2/+1 with the passivant, in eV over the valence edge of the material that each member names", "methods_and_checks": [{"for": ["Mo: a vacancy of O, with monolayer MoS₂"], "about": "Plane-wave PAW DFT, with waves that fade out about a cutoff of 510 eV and end at 561, the one k-point (¼, ¼, ¼) and 0.01 eV of Gaussian smearing. The meta-GGA r²SCAN and the screened hybrid HSE06 each relaxed all the atoms, at a fixed lattice. In this stack r²SCAN has rVV10 and HSE06 has D3(BJ), and the others have no dispersion. In the model that corrects for periodic images, the sheet has its bulk crystal's permittivities over one layer's spacing, and a further 0.6 Å of vacuum, with smoothed edges, parts it from the insulator on each side. That width was fitted to the far atoms' potentials in 58 charged states of such stacks with glasses, and in five with h-BN. The learned potential PET-MAD proposed the forms. Each defect is in its lowest held charge, and a group such as OH is whole unless a note says otherwise. A layer's band edges are calculated apart, in the same functional on a k-mesh, and lined up by the potential at its inner atoms. They are the bulk material's, and lack a thin layer's confinement, though a monolayer's are those of the lone sheet. A crystal's have r²SCAN's shift from spin–orbit coupling, which nothing else has, and a glass's lie in the tails of its bands. Against 10 measured activation energies of H₂'s reaction with dangling bonds and of the H's loss, with zero-point terms, HSE06 was 0.35 eV off on average (16% of their size). That missed our marks, but beat predicting no change between like cases. The others' mean misses were: HISS 0.36 eV (17%), r²SCAN 0.39 eV (18%). At the Si and Ge of a channel, its barriers counted from H₂ in the gas were on average 0.33 eV too low (21%), and its energies to free an H atom 0.48 eV too high (18%). Some of the measured barriers count from H₂ dissolved in the oxide, which could move that first error by 0.1 eV (6%) either way. Those are all in Si, SiGe, SiC or SiO₂, and no other material's, passivant's or step's energy was checked. r²SCAN's anharmonic X–H stretches were on average 2.6% from 12 measured ones, some of them on free surfaces. That failed our check, as it did no better between like cases than predicting no change. Against 10 measured levels of dangling bonds at Si and SiC under SiO₂, HSE06 was 0.58 eV off on average (28% of the gap). That failed our check, as it did no better between like cases than predicting no change. On Si its +1/0 levels were on average 0.31 eV too low (28%), and its 0/−1 levels 0.13 eV too high (12%). On SiC those of a C adatom over a second-layer C, which may not be the measured centre, were 2.01 eV too high (62%). Against 46 measured levels of main-group defects in bulk crystals, placed in the middle of such stacks' channels, HSE06 gave a value for 43, and was 0.13 eV off on average (7% of the gap). That missed our marks, but beat predicting no change between like cases. Against 24 measured levels of transition metals placed likewise, HSE06 was 0.18 eV off on average (13% of the gap). That passed our check. Against 9 measured levels in insulators, which are less surely assigned, HSE06 gave a value for 7, and was 0.54 eV off on average (8% of the insulator's calculated gap), mostly too low. That missed our marks, but beat predicting no change between like cases. Against 36 measured valence offsets at insulators, HSE06 was 0.73 eV off on average (36% of their size), mostly too low. That missed our marks, but beat predicting no change between like cases. HSE06's isotropic hyperfine couplings were a median of 22% from 9 measured ones. That missed our marks, but beat predicting no change between like cases."}, {"for": ["W: a vacancy of O, with monolayer WS₂"], "about": "Plane-wave PAW DFT, with waves that fade out about a cutoff of 510 eV and end at 561, the one k-point (¼, ¼, ¼) and 0.01 eV of Gaussian smearing. The meta-GGA r²SCAN and the screened hybrid HSE06 each relaxed all the atoms, at a fixed lattice. In this stack r²SCAN has rVV10 and HSE06 has D3(BJ), and the others have no dispersion. In the model that corrects for periodic images, the sheet has its bulk crystal's permittivities over one layer's spacing, and a further 0.6 Å of vacuum, with smoothed edges, parts it from the insulator on each side. That width was fitted to the far atoms' potentials in 58 charged states of such stacks with glasses, and in five with h-BN. The learned potential PET-MAD proposed the forms. Each defect is in its lowest held charge, and a group such as OH is whole unless a note says otherwise. A layer's band edges are calculated apart, in the same functional on a k-mesh, and lined up by the potential at its inner atoms. They are the bulk material's, and lack a thin layer's confinement, though a monolayer's are those of the lone sheet. A crystal's have r²SCAN's shift from spin–orbit coupling, which nothing else has, and a glass's lie in the tails of its bands. Against 10 measured activation energies of H₂'s reaction with dangling bonds and of the H's loss, with zero-point terms, HSE06 was 0.35 eV off on average (16% of their size). That missed our marks, but beat predicting no change between like cases. The others' mean misses were: HISS 0.36 eV (17%), r²SCAN 0.39 eV (18%). At the Si and Ge of a channel, its barriers counted from H₂ in the gas were on average 0.33 eV too low (21%), and its energies to free an H atom 0.48 eV too high (18%). Some of the measured barriers count from H₂ dissolved in the oxide, which could move that first error by 0.1 eV (6%) either way. Those are all in Si, SiGe, SiC or SiO₂, and no other material's, passivant's or step's energy was checked. r²SCAN's anharmonic X–H stretches were on average 2.6% from 12 measured ones, some of them on free surfaces. That failed our check, as it did no better between like cases than predicting no change. Against 10 measured levels of dangling bonds at Si and SiC under SiO₂, HSE06 was 0.58 eV off on average (28% of the gap). That failed our check, as it did no better between like cases than predicting no change. On Si its +1/0 levels were on average 0.31 eV too low (28%), and its 0/−1 levels 0.13 eV too high (12%). On SiC those of a C adatom over a second-layer C, which may not be the measured centre, were 2.01 eV too high (62%). Against 46 measured levels of main-group defects in bulk crystals, placed in the middle of such stacks' channels, HSE06 gave a value for 43, and was 0.13 eV off on average (7% of the gap). That missed our marks, but beat predicting no change between like cases. Against 24 measured levels of transition metals placed likewise, HSE06 was 0.18 eV off on average (13% of the gap). That passed our check. Against 9 measured levels in insulators, which are less surely assigned, HSE06 gave a value for 7, and was 0.54 eV off on average (8% of the insulator's calculated gap), mostly too low. That missed our marks, but beat predicting no change between like cases. Against 36 measured valence offsets at insulators, HSE06 was 0.73 eV off on average (36% of their size), mostly too low. That missed our marks, but beat predicting no change between like cases. HSE06's isotropic hyperfine couplings were a median of 22% from 9 measured ones. That missed our marks, but beat predicting no change between like cases."}], "members": [{"member": "Mo: a vacancy of O, with monolayer MoS₂", "note": "In HSE06 these two charges are never the lowest together. In HSE06's charge +5, +4 and +3 the passivated vacancy has moved or spread, by the test that the bare one has. Such a charge's energies and levels include that rearrangement. Bare: In HSE06's charge +2 every held start rebonded, so that the defect left the site at which it was made, or spread into the glass. A level to a charge that stayed includes that rearrangement, which needn't be undone when the carrier returns. Bare: In HSE06's charge 0 a neighbouring S has moved into the vacant site and left its own, which makes another defect. So a level between such a charge and another joins two different defects. Bare: In HSE06's charge 0 the whole sheet has slid along the film, as only so small a cell allows. That is in its energy. With the passivant: In HSE06 these atoms have left their sites in the clean stack, by up to 2.3 Å: in charge +5, +4 and +2, N199 and O95; in charge +3, N199. The energies and levels of such a charge include that rearrangement. With the passivant: In HSE06's charge +5 the stack has rebonded well beyond the defect, and an atom over 5 Å away has moved by over 1 Å. Its energy and levels include that rearrangement. With the passivant: r²SCAN has charge 0 lowest in part or all of the gap, and no HSE06 run of it stayed at the defect. So the other functionals' lowest held charges may not be the stable ones. ", "HISS": 0.52, "TASK": 0.28}, {"member": "W: a vacancy of O, with monolayer WS₂", "note": "In HSE06 these two charges are never the lowest together. In HSE06's charge +5, +4, +3 and +2 the passivated vacancy has moved or spread, by the test that the bare one has. Such a charge's energies and levels include that rearrangement. Bare: In HSE06's charge +2 every held start rebonded, so that the defect left the site at which it was made, or spread into the glass. A level to a charge that stayed includes that rearrangement, which needn't be undone when the carrier returns. With the passivant: In HSE06 these atoms have left their sites in the clean stack, by up to 2.3 Å: in charge +5 and +4, N199 and O95; in charge +3, N199. The energies and levels of such a charge include that rearrangement. With the passivant: In charge +2 the atoms ended in different forms in HSE06 and r²SCAN, so part of their difference is one of structure. With the passivant: In HSE06's charge +5 the stack has rebonded well beyond the defect, and an atom over 5 Å away has moved by over 1 Å. Its energy and levels include that rearrangement. ", "HSE06": 0.15, "HISS": 0.35, "TASK": -0.31}]}, {"quantity": "the level +1/0 with the passivant, in eV over the valence edge of the material that each member names", "methods_and_checks": [{"for": ["Mo: a vacancy of O, with monolayer MoS₂"], "about": "Plane-wave PAW DFT, with waves that fade out about a cutoff of 510 eV and end at 561, the one k-point (¼, ¼, ¼) and 0.01 eV of Gaussian smearing. The meta-GGA r²SCAN and the screened hybrid HSE06 each relaxed all the atoms, at a fixed lattice. In this stack r²SCAN has rVV10 and HSE06 has D3(BJ), and the others have no dispersion. In the model that corrects for periodic images, the sheet has its bulk crystal's permittivities over one layer's spacing, and a further 0.6 Å of vacuum, with smoothed edges, parts it from the insulator on each side. That width was fitted to the far atoms' potentials in 58 charged states of such stacks with glasses, and in five with h-BN. The learned potential PET-MAD proposed the forms. Each defect is in its lowest held charge, and a group such as OH is whole unless a note says otherwise. A layer's band edges are calculated apart, in the same functional on a k-mesh, and lined up by the potential at its inner atoms. They are the bulk material's, and lack a thin layer's confinement, though a monolayer's are those of the lone sheet. A crystal's have r²SCAN's shift from spin–orbit coupling, which nothing else has, and a glass's lie in the tails of its bands. Against 10 measured activation energies of H₂'s reaction with dangling bonds and of the H's loss, with zero-point terms, HSE06 was 0.35 eV off on average (16% of their size). That missed our marks, but beat predicting no change between like cases. The others' mean misses were: HISS 0.36 eV (17%), r²SCAN 0.39 eV (18%). At the Si and Ge of a channel, its barriers counted from H₂ in the gas were on average 0.33 eV too low (21%), and its energies to free an H atom 0.48 eV too high (18%). Some of the measured barriers count from H₂ dissolved in the oxide, which could move that first error by 0.1 eV (6%) either way. Those are all in Si, SiGe, SiC or SiO₂, and no other material's, passivant's or step's energy was checked. r²SCAN's anharmonic X–H stretches were on average 2.6% from 12 measured ones, some of them on free surfaces. That failed our check, as it did no better between like cases than predicting no change. Against 10 measured levels of dangling bonds at Si and SiC under SiO₂, HSE06 was 0.58 eV off on average (28% of the gap). That failed our check, as it did no better between like cases than predicting no change. On Si its +1/0 levels were on average 0.31 eV too low (28%), and its 0/−1 levels 0.13 eV too high (12%). On SiC those of a C adatom over a second-layer C, which may not be the measured centre, were 2.01 eV too high (62%). Against 46 measured levels of main-group defects in bulk crystals, placed in the middle of such stacks' channels, HSE06 gave a value for 43, and was 0.13 eV off on average (7% of the gap). That missed our marks, but beat predicting no change between like cases. Against 24 measured levels of transition metals placed likewise, HSE06 was 0.18 eV off on average (13% of the gap). That passed our check. Against 9 measured levels in insulators, which are less surely assigned, HSE06 gave a value for 7, and was 0.54 eV off on average (8% of the insulator's calculated gap), mostly too low. That missed our marks, but beat predicting no change between like cases. Against 36 measured valence offsets at insulators, HSE06 was 0.73 eV off on average (36% of their size), mostly too low. That missed our marks, but beat predicting no change between like cases. HSE06's isotropic hyperfine couplings were a median of 22% from 9 measured ones. That missed our marks, but beat predicting no change between like cases."}, {"for": ["W: a vacancy of O, with monolayer WS₂"], "about": "Plane-wave PAW DFT, with waves that fade out about a cutoff of 510 eV and end at 561, the one k-point (¼, ¼, ¼) and 0.01 eV of Gaussian smearing. The meta-GGA r²SCAN and the screened hybrid HSE06 each relaxed all the atoms, at a fixed lattice. In this stack r²SCAN has rVV10 and HSE06 has D3(BJ), and the others have no dispersion. In the model that corrects for periodic images, the sheet has its bulk crystal's permittivities over one layer's spacing, and a further 0.6 Å of vacuum, with smoothed edges, parts it from the insulator on each side. That width was fitted to the far atoms' potentials in 58 charged states of such stacks with glasses, and in five with h-BN. The learned potential PET-MAD proposed the forms. Each defect is in its lowest held charge, and a group such as OH is whole unless a note says otherwise. A layer's band edges are calculated apart, in the same functional on a k-mesh, and lined up by the potential at its inner atoms. They are the bulk material's, and lack a thin layer's confinement, though a monolayer's are those of the lone sheet. A crystal's have r²SCAN's shift from spin–orbit coupling, which nothing else has, and a glass's lie in the tails of its bands. Against 10 measured activation energies of H₂'s reaction with dangling bonds and of the H's loss, with zero-point terms, HSE06 was 0.35 eV off on average (16% of their size). That missed our marks, but beat predicting no change between like cases. The others' mean misses were: HISS 0.36 eV (17%), r²SCAN 0.39 eV (18%). At the Si and Ge of a channel, its barriers counted from H₂ in the gas were on average 0.33 eV too low (21%), and its energies to free an H atom 0.48 eV too high (18%). Some of the measured barriers count from H₂ dissolved in the oxide, which could move that first error by 0.1 eV (6%) either way. Those are all in Si, SiGe, SiC or SiO₂, and no other material's, passivant's or step's energy was checked. r²SCAN's anharmonic X–H stretches were on average 2.6% from 12 measured ones, some of them on free surfaces. That failed our check, as it did no better between like cases than predicting no change. Against 10 measured levels of dangling bonds at Si and SiC under SiO₂, HSE06 was 0.58 eV off on average (28% of the gap). That failed our check, as it did no better between like cases than predicting no change. On Si its +1/0 levels were on average 0.31 eV too low (28%), and its 0/−1 levels 0.13 eV too high (12%). On SiC those of a C adatom over a second-layer C, which may not be the measured centre, were 2.01 eV too high (62%). Against 46 measured levels of main-group defects in bulk crystals, placed in the middle of such stacks' channels, HSE06 gave a value for 43, and was 0.13 eV off on average (7% of the gap). That missed our marks, but beat predicting no change between like cases. Against 24 measured levels of transition metals placed likewise, HSE06 was 0.18 eV off on average (13% of the gap). That passed our check. Against 9 measured levels in insulators, which are less surely assigned, HSE06 gave a value for 7, and was 0.54 eV off on average (8% of the insulator's calculated gap), mostly too low. That missed our marks, but beat predicting no change between like cases. Against 36 measured valence offsets at insulators, HSE06 was 0.73 eV off on average (36% of their size), mostly too low. That missed our marks, but beat predicting no change between like cases. HSE06's isotropic hyperfine couplings were a median of 22% from 9 measured ones. That missed our marks, but beat predicting no change between like cases."}], "members": [{"member": "Mo: a vacancy of O, with monolayer MoS₂", "note": "In HSE06's charge +5, +4 and +3 the passivated vacancy has moved or spread, by the test that the bare one has. Such a charge's energies and levels include that rearrangement. Bare: In HSE06's charge +2 every held start rebonded, so that the defect left the site at which it was made, or spread into the glass. A level to a charge that stayed includes that rearrangement, which needn't be undone when the carrier returns. Bare: In HSE06's charge 0 a neighbouring S has moved into the vacant site and left its own, which makes another defect. So a level between such a charge and another joins two different defects. Bare: In HSE06's charge 0 the whole sheet has slid along the film, as only so small a cell allows. That is in its energy. With the passivant: In HSE06 these atoms have left their sites in the clean stack, by up to 2.3 Å: in charge +5, +4 and +2, N199 and O95; in charge +3, N199. The energies and levels of such a charge include that rearrangement. With the passivant: In HSE06's charge +5 the stack has rebonded well beyond the defect, and an atom over 5 Å away has moved by over 1 Å. Its energy and levels include that rearrangement. With the passivant: r²SCAN has charge 0 lowest in part or all of the gap, and no HSE06 run of it stayed at the defect. So the other functionals' lowest held charges may not be the stable ones. ", "r²SCAN": 1.62}, {"member": "W: a vacancy of O, with monolayer WS₂", "note": "In HSE06 these two charges are never the lowest together. In HSE06's charge +5, +4, +3 and +2 the passivated vacancy has moved or spread, by the test that the bare one has. Such a charge's energies and levels include that rearrangement. Bare: In HSE06's charge +2 every held start rebonded, so that the defect left the site at which it was made, or spread into the glass. A level to a charge that stayed includes that rearrangement, which needn't be undone when the carrier returns. With the passivant: In HSE06 these atoms have left their sites in the clean stack, by up to 2.3 Å: in charge +5 and +4, N199 and O95; in charge +3, N199. The energies and levels of such a charge include that rearrangement. With the passivant: In charge +2 the atoms ended in different forms in HSE06 and r²SCAN, so part of their difference is one of structure. With the passivant: In HSE06's charge +5 the stack has rebonded well beyond the defect, and an atom over 5 Å away has moved by over 1 Å. Its energy and levels include that rearrangement. ", "HSE06": 1.79, "HISS": 1.79, "TASK": 1.83, "r²SCAN": 1.41}]}, {"quantity": "the level +1/−1 with the passivant, in eV over the valence edge of the material that each member names", "methods_and_checks": [{"for": ["Mo: a vacancy of O, with monolayer MoS₂"], "about": "Plane-wave PAW DFT, with waves that fade out about a cutoff of 510 eV and end at 561, the one k-point (¼, ¼, ¼) and 0.01 eV of Gaussian smearing. The meta-GGA r²SCAN and the screened hybrid HSE06 each relaxed all the atoms, at a fixed lattice. In this stack r²SCAN has rVV10 and HSE06 has D3(BJ), and the others have no dispersion. In the model that corrects for periodic images, the sheet has its bulk crystal's permittivities over one layer's spacing, and a further 0.6 Å of vacuum, with smoothed edges, parts it from the insulator on each side. That width was fitted to the far atoms' potentials in 58 charged states of such stacks with glasses, and in five with h-BN. The learned potential PET-MAD proposed the forms. Each defect is in its lowest held charge, and a group such as OH is whole unless a note says otherwise. A layer's band edges are calculated apart, in the same functional on a k-mesh, and lined up by the potential at its inner atoms. They are the bulk material's, and lack a thin layer's confinement, though a monolayer's are those of the lone sheet. A crystal's have r²SCAN's shift from spin–orbit coupling, which nothing else has, and a glass's lie in the tails of its bands. Against 10 measured activation energies of H₂'s reaction with dangling bonds and of the H's loss, with zero-point terms, HSE06 was 0.35 eV off on average (16% of their size). That missed our marks, but beat predicting no change between like cases. The others' mean misses were: HISS 0.36 eV (17%), r²SCAN 0.39 eV (18%). At the Si and Ge of a channel, its barriers counted from H₂ in the gas were on average 0.33 eV too low (21%), and its energies to free an H atom 0.48 eV too high (18%). Some of the measured barriers count from H₂ dissolved in the oxide, which could move that first error by 0.1 eV (6%) either way. Those are all in Si, SiGe, SiC or SiO₂, and no other material's, passivant's or step's energy was checked. r²SCAN's anharmonic X–H stretches were on average 2.6% from 12 measured ones, some of them on free surfaces. That failed our check, as it did no better between like cases than predicting no change. Against 10 measured levels of dangling bonds at Si and SiC under SiO₂, HSE06 was 0.58 eV off on average (28% of the gap). That failed our check, as it did no better between like cases than predicting no change. On Si its +1/0 levels were on average 0.31 eV too low (28%), and its 0/−1 levels 0.13 eV too high (12%). On SiC those of a C adatom over a second-layer C, which may not be the measured centre, were 2.01 eV too high (62%). Against 46 measured levels of main-group defects in bulk crystals, placed in the middle of such stacks' channels, HSE06 gave a value for 43, and was 0.13 eV off on average (7% of the gap). That missed our marks, but beat predicting no change between like cases. Against 24 measured levels of transition metals placed likewise, HSE06 was 0.18 eV off on average (13% of the gap). That passed our check. Against 9 measured levels in insulators, which are less surely assigned, HSE06 gave a value for 7, and was 0.54 eV off on average (8% of the insulator's calculated gap), mostly too low. That missed our marks, but beat predicting no change between like cases. Against 36 measured valence offsets at insulators, HSE06 was 0.73 eV off on average (36% of their size), mostly too low. That missed our marks, but beat predicting no change between like cases. HSE06's isotropic hyperfine couplings were a median of 22% from 9 measured ones. That missed our marks, but beat predicting no change between like cases."}, {"for": ["W: a vacancy of O, with monolayer WS₂"], "about": "Plane-wave PAW DFT, with waves that fade out about a cutoff of 510 eV and end at 561, the one k-point (¼, ¼, ¼) and 0.01 eV of Gaussian smearing. The meta-GGA r²SCAN and the screened hybrid HSE06 each relaxed all the atoms, at a fixed lattice. In this stack r²SCAN has rVV10 and HSE06 has D3(BJ), and the others have no dispersion. In the model that corrects for periodic images, the sheet has its bulk crystal's permittivities over one layer's spacing, and a further 0.6 Å of vacuum, with smoothed edges, parts it from the insulator on each side. That width was fitted to the far atoms' potentials in 58 charged states of such stacks with glasses, and in five with h-BN. The learned potential PET-MAD proposed the forms. Each defect is in its lowest held charge, and a group such as OH is whole unless a note says otherwise. A layer's band edges are calculated apart, in the same functional on a k-mesh, and lined up by the potential at its inner atoms. They are the bulk material's, and lack a thin layer's confinement, though a monolayer's are those of the lone sheet. A crystal's have r²SCAN's shift from spin–orbit coupling, which nothing else has, and a glass's lie in the tails of its bands. Against 10 measured activation energies of H₂'s reaction with dangling bonds and of the H's loss, with zero-point terms, HSE06 was 0.35 eV off on average (16% of their size). That missed our marks, but beat predicting no change between like cases. The others' mean misses were: HISS 0.36 eV (17%), r²SCAN 0.39 eV (18%). At the Si and Ge of a channel, its barriers counted from H₂ in the gas were on average 0.33 eV too low (21%), and its energies to free an H atom 0.48 eV too high (18%). Some of the measured barriers count from H₂ dissolved in the oxide, which could move that first error by 0.1 eV (6%) either way. Those are all in Si, SiGe, SiC or SiO₂, and no other material's, passivant's or step's energy was checked. r²SCAN's anharmonic X–H stretches were on average 2.6% from 12 measured ones, some of them on free surfaces. That failed our check, as it did no better between like cases than predicting no change. Against 10 measured levels of dangling bonds at Si and SiC under SiO₂, HSE06 was 0.58 eV off on average (28% of the gap). That failed our check, as it did no better between like cases than predicting no change. On Si its +1/0 levels were on average 0.31 eV too low (28%), and its 0/−1 levels 0.13 eV too high (12%). On SiC those of a C adatom over a second-layer C, which may not be the measured centre, were 2.01 eV too high (62%). Against 46 measured levels of main-group defects in bulk crystals, placed in the middle of such stacks' channels, HSE06 gave a value for 43, and was 0.13 eV off on average (7% of the gap). That missed our marks, but beat predicting no change between like cases. Against 24 measured levels of transition metals placed likewise, HSE06 was 0.18 eV off on average (13% of the gap). That passed our check. Against 9 measured levels in insulators, which are less surely assigned, HSE06 gave a value for 7, and was 0.54 eV off on average (8% of the insulator's calculated gap), mostly too low. That missed our marks, but beat predicting no change between like cases. Against 36 measured valence offsets at insulators, HSE06 was 0.73 eV off on average (36% of their size), mostly too low. That missed our marks, but beat predicting no change between like cases. HSE06's isotropic hyperfine couplings were a median of 22% from 9 measured ones. That missed our marks, but beat predicting no change between like cases."}], "members": [{"member": "Mo: a vacancy of O, with monolayer MoS₂", "note": "In HSE06's charge +5, +4 and +3 the passivated vacancy has moved or spread, by the test that the bare one has. Such a charge's energies and levels include that rearrangement. Bare: In HSE06's charge +2 every held start rebonded, so that the defect left the site at which it was made, or spread into the glass. A level to a charge that stayed includes that rearrangement, which needn't be undone when the carrier returns. Bare: In HSE06's charge 0 a neighbouring S has moved into the vacant site and left its own, which makes another defect. So a level between such a charge and another joins two different defects. Bare: In HSE06's charge 0 the whole sheet has slid along the film, as only so small a cell allows. That is in its energy. With the passivant: In HSE06 these atoms have left their sites in the clean stack, by up to 2.3 Å: in charge +5, +4 and +2, N199 and O95; in charge +3, N199. The energies and levels of such a charge include that rearrangement. With the passivant: In HSE06's charge +5 the stack has rebonded well beyond the defect, and an atom over 5 Å away has moved by over 1 Å. Its energy and levels include that rearrangement. With the passivant: r²SCAN has charge 0 lowest in part or all of the gap, and no HSE06 run of it stayed at the defect. So the other functionals' lowest held charges may not be the stable ones. ", "HSE06": 2.17, "TASK": 2.13, "r²SCAN": 1.77}, {"member": "W: a vacancy of O, with monolayer WS₂", "note": "In HSE06's charge +5, +4, +3 and +2 the passivated vacancy has moved or spread, by the test that the bare one has. Such a charge's energies and levels include that rearrangement. Bare: In HSE06's charge +2 every held start rebonded, so that the defect left the site at which it was made, or spread into the glass. A level to a charge that stayed includes that rearrangement, which needn't be undone when the carrier returns. With the passivant: In HSE06 these atoms have left their sites in the clean stack, by up to 2.3 Å: in charge +5 and +4, N199 and O95; in charge +3, N199. The energies and levels of such a charge include that rearrangement. With the passivant: In charge +2 the atoms ended in different forms in HSE06 and r²SCAN, so part of their difference is one of structure. With the passivant: In HSE06's charge +5 the stack has rebonded well beyond the defect, and an atom over 5 Å away has moved by over 1 Å. Its energy and levels include that rearrangement. ", "HSE06": 1.65, "HISS": 1.81, "TASK": 1.59, "r²SCAN": 1.32}], "agreement": {"margin": 0.05, "TASK against HSE06": {"on_each_member's_sign": {"agree": 2, "disagree": 0}, "on_each_pair's_order": {"agree": 1, "disagree": 0}, "mean_difference": -0.05, "mean_absolute_difference_as_percent_of_the_mean_size": 2.6, "mean_absolute_difference_in_changes_between_members_as_percent_of_their_mean_size": 3.8}, "r²SCAN against HSE06": {"on_each_member's_sign": {"agree": 2, "disagree": 0}, "on_each_pair's_order": {"agree": 1, "disagree": 0}, "mean_difference": -0.365, "mean_absolute_difference_as_percent_of_the_mean_size": 19.1, "mean_absolute_difference_in_changes_between_members_as_percent_of_their_mean_size": 13.5}}}]}